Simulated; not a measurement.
{"step": "cyclo[C(CH3)N(CH3)SiN(CH3)]* → SiN(C(CH3)(NCH3))(CH3)*", "face": "Ru(10-11)", "about": "Part of a network of reactions for the thermal atomic layer deposition of Ru on itself. The slab was cut from the crystal at rev-vdW-DF2's lattice (a = 2.711, c = 4.276 Å), and is 6.5 Å thick, with its lowest 50% of atoms held. In rev-vdW-DF2 its surface energy is 10% above that of the lowest face that was tried, (0001). In rev-vdW-DF2's tests of this slab with Cl, CO and an adatom, a finer k-mesh than the energies' moved an energy of adsorption by up to 0.02 eV (1.0%), a wider cell (where the site was the same) by 0.008 eV (0.4%), and more held layers by 0.09 eV (4.8%), where the percentages are of those energies' mean size.", "method": "Plane-wave PAW DFT in our DFT code. rev-vdW-DF2 made the structures and vibrations, from starts that learned potentials proposed, and r²SCAN+rVV10, optB88-vdW and RPBE are single points on those structures. optB88-vdW is close kin to rev-vdW-DF2, so their agreement shows little, and RPBE has no dispersion, so it binds large fragments too weakly. A star marks what is adsorbed. Each fragment is alone in its cell on a clean face, where a film that grows is crowded and rough. Energies are electronic, with no zero-point energy unless they say so. The slab is Ru56, with its lowest 28 atoms held, in a cell of 0.93 nm² by 25 Å, with a dipole correction. Its k-mesh is 2×2 shifted for structures and 3×3 for energies, which are extrapolated from a Gaussian smearing of 0.2 eV. Each energy had a search for lower electronic states. rev-vdW-DF2's also tested for a magnet, and the other methods have spin only where it found one. Wavenumbers are with the slab held still, so by the reduced mass the stretch of a bond to one of its atoms is too low, by up to about half where that atom is much the lighter. Reactants and products are each at their lowest found, and apart, from runs that aren't among those timed here. Atoms count as bonded within 1.22 times the sum of their covalent radii plus 0.1 Å, and hollows of different stacking aren't told apart.", "search": "The learned potential PET-MAD began 18 scans and 40 guesses with the bonds half made, and refined the lowest, which it also tried at 24 other places. Another learned potential climbed from 32 copies of the lowest tops. DFT tried 1 of the lowest paths, and a lower one may exist. Moves between sites and conformers are taken to be faster than the step. One calculator jumped between all these structures, which is the likely cause of any warning on its trajectory's energy.", "known_errors": ["Against 15 barriers of small molecules on Ru, Rh, Ir and NiAl, derived from measurements (three are those of functionals that match molecular beams, one of them RPBE), the mean absolute error was 0.41 eV (46% of the mean size) in rev-vdW-DF2, 0.50 (55%) in r²SCAN+rVV10, 0.35 (39%) in optB88-vdW and 0.16 (18%) in RPBE. On average rev-vdW-DF2 put the 7 from the gas 0.56 eV (77%) too low, the 5 splittings on the surface 0.29 eV (31%) too low and the 3 recombinations 0.28 eV (22%) too high. In rev-vdW-DF2, 29 differences between them of over 0.2 eV (0.87 on average) were 58% off, and 86% had the right sign. So rev-vdW-DF2 missed our pass mark (0.2 eV and 25%, with differences under 50% off and 85% right in sign). RPBE met it. Trends between faces are barely tested. No measured case had a halogen, a precursor or a large ligand, or was on Mo or a silicide.", "A random 162 steps were searched again on PET-MAD alone, about three times as hard and from another seed. In rev-vdW-DF2 its top was over 0.1 eV lower (about 14% of a typical barrier) in 24, and that much higher in 11. Only 10 of the lower ones were converged saddles that lead to the products, and those were at most 0.5 eV lower.", "As a test of the program alone, VASP made r²SCAN+rVV10 single points on the same structures for 1099 steps of smaller fragments without spin. Its barriers differed from our DFT code's by a mean 0.004 eV (0.6% of their mean size), and by at most 0.03."], "outcome": "The top is a saddle that was converged on DFT's forces, with a negative curvature along its mode. DFT relaxations from its two sides gave the structures before and after it. Those could stop at 0.05 eV/Å, so either may be a shelf and no true minimum.", "top_above_the_reactants_eV": {"rev-vdW-DF2": 0.17, "r²SCAN+rVV10": 0.18, "optB88-vdW": 0.18, "RPBE": 0.16, "range": "0.02 eV, 12% of their mean size (0.01 eV without RPBE)"}, "reaction_energy_eV": {"rev-vdW-DF2": -0.69, "r²SCAN+rVV10": -0.78, "optB88-vdW": -0.68, "RPBE": -0.66, "range": "0.12 eV, 17% of their mean size (0.10 eV without RPBE)", "signs": "agree"}, "rates": {"about": "By transition-state theory, at kT/h over the highest in free energy of the top and the two sides, with no tunnelling, diffusion or count of equivalent paths. Where two fragments meet, a constant is per site, and is to be multiplied by both coverages. The adsorbate's atoms vibrate harmonically on a rigid slab, with imaginary modes and those under 50 cm⁻¹ raised to that, which understates the entropy of what is loosely bound.", "°C": [200, 300, 400], "forward": {"rev-vdW-DF2_zero_point_change_to_the_top_eV": -0.03, "rev-vdW-DF2_prefactor_over_the_top_at_300_°C_per_s": "8.7e+12", "log10_rate_constant_per_s": {"rev-vdW-DF2": [11.4, 11.7, 11.9], "r²SCAN+rVV10": [11.3, 11.6, 11.8], "optB88-vdW": [11.2, 11.6, 11.8], "RPBE": [11.5, 11.8, 12.0], "range": [0.3, 0.2, 0.2], "range_without_RPBE": [0.2, 0.1, 0.1]}}, "backward": {"rev-vdW-DF2_zero_point_change_to_the_top_eV": -0.03, "rev-vdW-DF2_prefactor_over_the_top_at_300_°C_per_s": "8.9e+12", "log10_rate_constant_per_s": {"rev-vdW-DF2": [4.1, 5.7, 6.8], "r²SCAN+rVV10": [3.1, 4.8, 6.1], "optB88-vdW": [4.1, 5.6, 6.8], "RPBE": [4.5, 6.0, 7.1], "range": [1.4, 1.2, 1.0], "range_without_RPBE": [1.0, 0.9, 0.7]}}}, "in_rev-vdW-DF2": {"apart": {"cyclo[C(CH3)N(CH3)SiN(CH3)]*": "C to 1 Ru; N to 1 Ru (×2); Si to 4 Ru", "SiN(C(CH3)(NCH3))(CH3)*": "N to 2 Ru; C to 1 Ru; N to 1 Ru; Si to 4 Ru"}, "along_the_path": {"before": {"eV_against_the_top_on_the_structures_mesh": -0.17, "parting_Si11–N12_Å": 1.9, "bonded": "C to 1 Ru; N to 1 Ru (×2); Si to 4 Ru"}, "top": {"eV_against_the_top_on_the_structures_mesh": 0.0, "parting_Si11–N12_Å": 2.24, "bonded": "C to 1 Ru; N to 1 Ru (×2); Si to 4 Ru"}, "after": {"eV_against_the_top_on_the_structures_mesh": -0.65, "parting_Si11–N12_Å": 2.87, "bonded": "C to 1 Ru; N to 1 Ru; Si to 4 Ru; N to 2 Ru"}}, "at_the_top": {"bonds_to_the_slab_Å": {"C5–Ru(s)": [2.14], "N6–Ru(s)": [2.17], "Si11–Ru(s)": [2.4, 2.42, 2.48, 2.51], "N12–Ru(s)": [2.07]}, "own_bonds_Å": {"C1–C5": 1.51, "C5–N6": 1.48, "N6–C7": 1.47, "N6–Si11": 1.86, "C5–N12": 1.45, "Si11–N12": 2.24, "N12–C13": 1.47}, "bader_charge_e": -0.03, "bader_charges_e": {"C1": 0.02, "C5": 0.45, "N6": -1.26, "C7": 0.32, "Si11": 1.05, "N12": -1.07, "C13": 0.32}, "work_function_eV": {"clean": 5.2, "with_it": 3.96}, "d_band_centre_of_the_bonded_atoms_when_clean_eV": -1.38, "largest_move_of_a_slab_atom_Å": 0.1, "wavenumbers_cm-1": "280i 85 118 131 158 213 219 225 244 256 277 286 306 323 341 439 488 576 635 726 807 1002 1012 1068 1076 1087 1109 1128 1133 1202 1347 1381 1386 1410 1413 1418 1425 1432 1438 2888 2896 2901 2949 2963 2997 2999 3010 3031", "structure_Å": "C1 0.00 0.00 3.14; H2 0.54 0.95 3.15; H3 -0.53 -0.12 4.11; H4 0.75 -0.80 3.05; C5 -0.95 -0.05 1.96; N6 -2.01 0.98 1.91; C7 -1.98 2.11 2.84; H8 -1.09 2.73 2.68; H9 -2.87 2.73 2.65; H10 -2.00 1.76 3.89; Si11 -3.49 -0.01 1.38; N12 -1.69 -1.28 1.75; C13 -1.78 -2.30 2.81; H14 -2.12 -1.85 3.76; H15 -2.50 -3.06 2.49; H16 -0.81 -2.80 2.98; Ru(s) 0.04 0.01 0.07; Ru(s) -2.20 1.39 -0.21; Ru(s) -2.21 -1.41 -0.25; Ru(s) -4.94 -1.40 0.07; Ru(s) -4.95 1.40 0.04"}}, "run_times": ["a search for a fragment's poses with the learned potential PET-MAD (72 atoms): 527 s on 16 vCPUs (AMD EPYC).", "a search for a step's saddles with the learned potential PET-MAD (72 atoms): 810 s on 16 vCPUs (Intel Xeon).", "rev-vdW-DF2 search for a saddle and its ends in our DFT code, with the learned potential PET-MAD choosing the steps (72 atoms): 324 s on 16 vCPUs (AMD EPYC).", "rev-vdW-DF2 relaxation of a slab in our DFT code (56 atoms): 27 s on 16 vCPUs (AMD EPYC).", "rev-vdW-DF2 single point on a slab in our DFT code, with a search for lower electronic states, 3 runs (56 to 72 atoms): 19 to 731 s each on 16 vCPUs (AMD EPYC, Intel Xeon).", "r²SCAN+rVV10 single point on a slab in our DFT code, with a search for lower electronic states, 2 runs (56 to 72 atoms): 107 to 258 s each on 16 vCPUs (AMD EPYC).", "optB88-vdW single point on a slab in our DFT code, with a search for lower electronic states, 2 runs (56 to 72 atoms): 68 to 84 s each on 16 vCPUs (Intel Xeon).", "RPBE single point on a slab in our DFT code, with a search for lower electronic states, 2 runs (56 to 72 atoms): 29 to 203 s each on 16 vCPUs (AMD EPYC, Intel Xeon).", "searches for saddles and their ends with a learned potential, and not DFT (72 atoms): 38 s on one shared H100.", "rev-vdW-DF2 force constants of an adsorbate by finite differences in our DFT code, 3 runs (72 atoms): 629 to 1,391 s each on 16 vCPUs (AMD EPYC, Intel Xeon)."]}